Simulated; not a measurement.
{"material": "amorphous Y₀.₇Si₀.₃O₁.₆₅ on Ga₂AsSb", "family": "amorphous insulators on silicon, germanium and other cubic channels", "design": {"channel": "Ga2AsSb", "host": "Y", "guest": "Si", "share": 0.3, "nitrogen": 0}, "what": "one periodic stack of amorphous Y₀.₇Si₀.₃O₁.₆₅ and Ga₂AsSb(001), with two interfaces", "formula": "Ga48Y38As20O101Sb20Si16", "method": "A stack is periodic, with two abrupt interfaces on Ga₂AsSb(001), and has no native oxide, interlayer, hydrogen or fixed charge. Both of the channel's faces end in Ga. The insulator has just enough extra anions to take the electrons of the faces' cut bonds. The channel is an unstrained, ordered cell of eight atoms, and not a random alloy. The insulator was melted and quenched between the faces by the learned potential PET-MAD, with every mass set to 25 u, under restraints that keep the channel whole, its back bonds free of anions, the anions apart and the film unpolarised. Then r²SCAN relaxed it for up to about eight steps at one k-point, with the channel's inner planes held, and lined up the two sides by the potentials at their atoms. The insulator's edges are medians over 6 cells of the glass alone, which PET-MAD quenched and r²SCAN relaxed. They are from PBE0 with 1/ε∞ of exact exchange, in one snapshot of PET-MAD's zero-point and 300 K vibrations. The channel's edges are HSE06's at r²SCAN's lattice, with the valence edge raised as spin–orbit coupling raises r²SCAN's. The code is our DFT code, but for the channel's lattice and spin–orbit shift and the glass's ε∞, which are VASP's.", "check_against_measurements": {"summary": "This method failed its check, against internal photoemission from one group on 12 channels and photoemission from seven groups on silicon. Between channels, a change in the insulator's conduction edge over the channel's valence edge was 0.68 eV off (root mean square), where 0.5 was allowed and predicting no change gives 0.70. A change of insulator was 0.69 eV off for electrons, against 0.64, and 0.87 for holes, against 0.92. Without silica, both were about twice as far off as predicting no change. Against internal photoemission, the conduction edges of insulators other than silica lay 0.5 eV too low on silicon, on average, and 0.5 eV too high on germanium. Barriers for holes were 0.7 eV too high on average, and Al₂O₃'s and HfO₂'s on silicon 0.9 to 2.3 eV too high. Nine of the alloy channels weren't compared, SiGe among them. The channel's gap, which the barrier for electrons subtracts, is unchecked, as are the density, the permittivity and the bonds.", "properties": {}}, "caveats": ["The potential feels no long-range field, and it sets where the ions near the interface end up, and so the interface's dipole. Melting eight pairs again in r²SCAN moved their mean barriers by up to 0.7 eV, and the standard errors leave that out.", "A stack has a gap if r²SCAN gives it over 0.3 eV at its one k-point. The others are averaged in, and the mean is unsound if they are the majority.", "By our own rule, a cell is partly crystallised if its cations' strongest Bragg peak is over half a perfect crystal's. Glassy ones have 0.15 to 0.4 of it, and some lie between.", "The hybrid's gaps of these glasses can miss those of real films by about 2 eV either way. Silica's is 9.9 eV against a measured 8.9 (Afanas'ev and Stesmans, 2000)."], "this_stack": {"electron_barrier_ev": 1.955, "hole_barrier_ev": 4.191, "r2scan_gap_at_one_k_point_ev": 1.093}, "mean_of_all_stacks": {"electron_barrier_ev": 2.534, "hole_barrier_ev": 3.611, "percent_with_a_gap": 100.0}, "partly_crystallised": false, "strongest_bragg_peak_of_the_cations": 0.188, "mean_atom_of_the_channel_faces": {"bonds_to_insulator_anions": 2.062, "bonds_to_insulator_cations": 0.0, "bonds_along_the_face": 0.0, "share_with_under_four_bonds": 0.0}, "largest_force_left_ev_angstrom": 0.084, "quench_ps": 14.1, "structure_from_learned_potential": {"lattice_angstrom": [[11.814, 0.0, 0.0], [0.0, 11.814, 0.0], [0.0, 0.0, 32.427]], "sites_fractional": [["Ga", 0.0647, 0.0335, 0.4584], ["Ga", 0.2486, 0.2417, 0.4504], ["Ga", 0.0281, 0.5192, 0.4536], ["Ga", 0.2468, 0.7377, 0.4502], ["Ga", 0.5051, 0.9714, 0.4661], ["Ga", 0.6689, 0.2254, 0.4676], ["Ga", 0.5309, 0.5206, 0.4518], ["Ga", 0.7152, 0.7406, 0.457], ["As", 0.1274, 0.3764, 0.4103], ["Sb", 0.3826, 0.1092, 0.4096], ["As", 0.1363, 0.8831, 0.4098], ["Sb", 0.3794, 0.6181, 0.4054], ["As", 0.6239, 0.3695, 0.4122], ["Sb", 0.8688, 0.127, 0.4251], ["As", 0.6211, 0.8762, 0.4098], ["Sb", 0.8698, 0.6269, 0.4131], ["Ga", 0.9999, 0.2466, 0.3693], ["Ga", 0.2439, 0.0049, 0.3625], ["Ga", 0.0079, 0.7525, 0.3668], ["Ga", 0.2373, 0.497, 0.3629], ["Ga", 0.5035, 0.2453, 0.3651], ["Ga", 0.7461, 0.0053, 0.3683], ["Ga", 0.5119, 0.7519, 0.3636], ["Ga", 0.7448, 0.5001, 0.3654], ["As", 0.125, 0.125, 0.3188], ["Sb", 0.375, 0.375, 0.3188], ["As", 0.125, 0.625, 0.3188], ["Sb", 0.375, 0.875, 0.3188], ["As", 0.625, 0.125, 0.3188], ["Sb", 0.875, 0.375, 0.3188], ["As", 0.625, 0.625, 0.3188], ["Sb", 0.875, 0.875, 0.3188], ["Ga", 0.0087, 0.0, 0.2732], ["Ga", 0.2413, 0.25, 0.2732], ["Ga", 0.0087, 0.5, 0.2732], ["Ga", 0.2413, 0.75, 0.2732], ["Ga", 0.5087, 0.0, 0.2732], ["Ga", 0.7413, 0.25, 0.2732], ["Ga", 0.5087, 0.5, 0.2732], ["Ga", 0.7413, 0.75, 0.2732], ["As", 0.125, 0.375, 0.2277], ["Sb", 0.375, 0.125, 0.2277], ["As", 0.125, 0.875, 0.2277], ["Sb", 0.375, 0.625, 0.2277], ["As", 0.625, 0.375, 0.2277], ["Sb", 0.875, 0.125, 0.2277], ["As", 0.625, 0.875, 0.2277], ["Sb", 0.875, 0.625, 0.2277], ["Ga", 0.0087, 0.25, 0.1822], ["Ga", 0.2413, 0.0, 0.1822], ["Ga", 0.0087, 0.75, 0.1822], ["Ga", 0.2413, 0.5, 0.1822], ["Ga", 0.5087, 0.25, 0.1822], ["Ga", 0.7413, 0.0, 0.1822], ["Ga", 0.5087, 0.75, 0.1822], ["Ga", 0.7413, 0.5, 0.1822], ["As", 0.125, 0.125, 0.1366], ["Sb", 0.375, 0.375, 0.1366], ["As", 0.125, 0.625, 0.1366], ["Sb", 0.375, 0.875, 0.1366], ["As", 0.625, 0.125, 0.1366], ["Sb", 0.875, 0.375, 0.1366], ["As", 0.625, 0.625, 0.1366], ["Sb", 0.875, 0.875, 0.1366], ["Ga", 0.0071, 0.0016, 0.0914], ["Ga", 0.2524, 0.2402, 0.0901], ["Ga", 0.014, 0.4971, 0.0889], ["Ga", 0.2407, 0.7489, 0.0886], ["Ga", 0.5144, 0.9977, 0.0898], ["Ga", 0.7384, 0.2537, 0.0892], ["Ga", 0.5069, 0.504, 0.0907], ["Ga", 0.7527, 0.7396, 0.091], ["As", 0.1388, 0.3681, 0.0457], ["Sb", 0.3958, 0.129, 0.0403], ["As", 0.1231, 0.8825, 0.0446], ["Sb", 0.3723, 0.619, 0.0411], ["As", 0.6352, 0.3987, 0.0451], ["Sb", 0.8656, 0.1148, 0.0445], ["As", 0.6397, 0.8684, 0.0488], ["Sb", 0.8836, 0.6222, 0.0389], ["Ga", 0.0192, 0.2342, 0.0082], ["Ga", 0.2272, 0.0275, 0.0026], ["Ga", 0.9961, 0.7745, 0.9954], ["Ga", 0.2889, 0.4473, 0.9968], ["Ga", 0.5244, 0.2857, 0.9981], ["Ga", 0.7711, 0.9533, 0.9969], ["Ga", 0.5279, 0.745, 0.005], ["Ga", 0.719, 0.5529, 0.9881], ["Y", 0.2658, 0.8081, 0.6886], ["Y", 0.2774, 0.8882, 0.5454], ["Si", 0.0907, 0.4884, 0.7026], ["O", 0.016, 0.4022, 0.8077], ["Y", 0.0073, 0.9715, 0.6577], ["Y", 0.6184, 0.3425, 0.73], ["O", 0.5632, 0.3786, 0.6358], ["O", 0.0841, 0.1531, 0.6542], ["O", 0.5691, 0.1105, 0.4805], ["O", 0.5903, 0.8749, 0.5049], ["O", 0.1384, 0.3738, 0.6745], ["Y", 0.5939, 0.1049, 0.9155], ["Y", 0.9547, 0.8768, 0.545], ["O", 0.2594, 0.1737, 0.718], ["Si", 0.3807, 0.2904, 0.8039], ["Y", 0.7306, 0.1119, 0.693], ["O", 0.6966, 0.5905, 0.5469], ["O", 0.1325, 0.3006, 0.598], ["O", 0.8511, 0.4766, 0.8556], ["O", 0.9451, 0.2714, 0.959], ["Y", 0.9674, 0.4112, 0.5655], ["O", 0.1274, 0.1364, 0.9814], ["O", 0.6566, 0.1207, 0.756], ["Si", 0.6759, 0.9154, 0.8324], ["O", 0.6738, 0.8207, 0.8691], ["Si", 0.3742, 0.8811, 0.9386], ["O", 0.4741, 0.8215, 0.7413], ["O", 0.7858, 0.9881, 0.5371], ["O", 0.4318, 0.1892, 0.9092], ["O", 0.079, 0.9692, 0.5109], ["O", 0.8031, 0.7642, 0.506], ["O", 0.7156, 0.2108, 0.8817], ["O", 0.2473, 0.3243, 0.7963], ["Y", 0.6204, 0.4292, 0.5677], ["O", 0.6819, 0.8009, 0.5712], ["Si", 0.496, 0.263, 0.6451], ["Y", 0.0878, 0.2265, 0.8164], ["Si", 0.8669, 0.4044, 0.6771], ["O", 0.2613, 0.9612, 0.9496], ["Y", 0.2735, 0.435, 0.6087], ["O", 0.621, 0.6633, 0.9716], ["O", 0.9465, 0.3417, 0.6417], ["O", 0.6609, 0.6944, 0.6749], ["Y", 0.4512, 0.1485, 0.5349], ["O", 0.1225, 0.8316, 0.647], ["Si", 0.6699, 0.9176, 0.542], ["Y", 0.5052, 0.8331, 0.634], ["Y", 0.7841, 0.3188, 0.9299], ["O", 0.432, 0.3619, 0.8425], ["Y", 0.0346, 0.6879, 0.6223], ["O", 0.3871, 0.9943, 0.5047], ["O", 0.3162, 0.7693, 0.9155], ["O", 0.4867, 0.4779, 0.5066], ["Y", 0.738, 0.1884, 0.8167], ["O", 0.1603, 0.9816, 0.7015], ["O", 0.8111, 0.522, 0.6605], ["O", 0.881, 0.0164, 0.7086], ["O", 0.8792, 0.8579, 0.9709], ["O", 0.5617, 0.5741, 0.8703], ["Y", 0.4974, 0.6836, 0.5363], ["O", 0.4061, 0.3615, 0.9725], ["Si", 0.3963, 0.7597, 0.7754], ["Si", 0.9948, 0.7408, 0.8321], ["O", 0.7993, 0.9814, 0.8341], ["Si", 0.2126, 0.0594, 0.7381], ["O", 0.8854, 0.7414, 0.6606], ["Y", 0.3446, 0.3453, 0.9054], ["Y", 0.1809, 0.6134, 0.9117], ["O", 0.2322, 0.4658, 0.944], ["O", 0.7922, 0.3693, 0.5773], ["O", 0.5905, 0.0043, 0.5716], ["O", 0.003, 0.8513, 0.8011], ["Si", 0.6175, 0.0682, 0.6154], ["O", 0.3474, 0.2929, 0.4946], ["O", 0.5842, 0.0221, 0.838], ["O", 0.9919, 0.0062, 0.591], ["Y", 0.7952, 0.1899, 0.5573], ["O", 0.7022, 0.3643, 0.79], ["Si", 0.9754, 0.4211, 0.8567], ["O", 0.3578, 0.2658, 0.6488], ["O", 0.5499, 0.2103, 0.687], ["O", 0.4428, 0.8536, 0.9791], ["O", 0.9586, 0.4456, 0.7139], ["Y", 0.1942, 0.8846, 0.8033], ["Y", 0.5094, 0.56, 0.6605], ["Y", 0.0607, 0.1736, 0.919], ["O", 0.6531, 0.8694, 0.786], ["O", 0.5021, 0.5753, 0.592], ["O", 0.1096, 0.5338, 0.5921], ["O", 0.5797, 0.5194, 0.7301], ["O", 0.3076, 0.7363, 0.5046], ["O", 0.961, 0.2384, 0.5429], ["Y", 0.1286, 0.8823, 0.9085], ["O", 0.3677, 0.9405, 0.6572], ["Y", 0.3036, 0.355, 0.7156], ["Si", 0.3819, 0.3998, 0.5237], ["O", 0.4075, 0.7124, 0.6658], ["O", 0.4044, 0.1553, 0.8076], ["Y", 0.3505, 0.0767, 0.8675], ["O", 0.7171, 0.9939, 0.9452], ["Si", 0.771, 0.7014, 0.5502], ["O", 0.9751, 0.2922, 0.8743], ["O", 0.4661, 0.6501, 0.7929], ["O", 0.9143, 0.1676, 0.7987], ["Y", 0.7371, 0.6221, 0.8773], ["Y", 0.155, 0.6168, 0.5297], ["O", 0.121, 0.7486, 0.8547], ["Si", 0.7953, 0.6561, 0.68], ["O", 0.2839, 0.4833, 0.5393], ["O", 0.9938, 0.0055, 0.9057], ["O", 0.1277, 0.6406, 0.4629], ["O", 0.9967, 0.6283, 0.8031], ["O", 0.2965, 0.5817, 0.8575], ["O", 0.7834, 0.3106, 0.6966], ["O", 0.0999, 0.6033, 0.6789], ["O", 0.4489, 0.948, 0.9047], ["O", 0.1152, 0.0656, 0.7752], ["O", 0.6147, 0.9871, 0.6551], ["Y", 0.279, 0.091, 0.6451], ["Y", 0.8523, 0.5132, 0.7814], ["O", 0.2018, 0.9782, 0.8581], ["O", 0.3859, 0.8402, 0.8173], ["Y", 0.8369, 0.9086, 0.9039], ["O", 0.1454, 0.1581, 0.4805], ["O", 0.8085, 0.6392, 0.7303], ["O", 0.4472, 0.3431, 0.7634], ["O", 0.7093, 0.6059, 0.8063], ["O", 0.4259, 0.3358, 0.5654], ["O", 0.0136, 0.495, 0.5095], ["O", 0.3117, 0.9834, 0.7591], ["O", 0.348, 0.4772, 0.669], ["O", 0.2655, 0.737, 0.761], ["O", 0.2085, 0.2195, 0.8781], ["O", 0.898, 0.7472, 0.8675], ["O", 0.4216, 0.814, 0.5755], ["O", 0.113, 0.7751, 0.5609], ["O", 0.7353, 0.1354, 0.6199], ["O", 0.0809, 0.7371, 0.949], ["Y", 0.6353, 0.6993, 0.7498], ["Si", 0.0734, 0.2836, 0.6427], ["Y", 0.1029, 0.1279, 0.5506], ["O", 0.7604, 0.5009, 0.9363], ["Y", 0.1687, 0.5329, 0.8092], ["Y", 0.5059, 0.004, 0.773], ["O", 0.2719, 0.0728, 0.577], ["O", 0.6472, 0.2667, 0.5241], ["O", 0.6355, 0.2403, 0.9612], ["O", 0.5127, 0.1604, 0.6099], ["Y", 0.9191, 0.0006, 0.7748], ["O", 0.8898, 0.7033, 0.5743], ["Y", 0.5558, 0.4876, 0.8106], ["O", 0.5946, 0.6508, 0.473], ["O", 0.1724, 0.4793, 0.7421], ["O", 0.077, 0.5004, 0.8733], ["Y", 0.4351, 0.704, 0.865]]}, "structure_after_r2scan": {"lattice_angstrom": [[11.814, 0.0, 0.0], [0.0, 11.814, 0.0], [0.0, 0.0, 32.427]], "sites_fractional": [["Ga", 0.0599, 0.0323, 0.4578], ["Ga", 0.2443, 0.2414, 0.4504], ["Ga", 0.0251, 0.5179, 0.4536], ["Ga", 0.2441, 0.7359, 0.4504], ["Ga", 0.5034, 0.9716, 0.4659], ["Ga", 0.6638, 0.2258, 0.468], ["Ga", 0.5276, 0.5183, 0.4512], ["Ga", 0.713, 0.7389, 0.4576], ["As", 0.1262, 0.3766, 0.4103], ["Sb", 0.3796, 0.1092, 0.4102], ["As", 0.1347, 0.8826, 0.4101], ["Sb", 0.378, 0.6188, 0.4054], ["As", 0.6216, 0.3673, 0.4122], ["Sb", 0.8661, 0.1273, 0.4254], ["As", 0.6211, 0.8754, 0.4104], ["Sb", 0.8671, 0.6259, 0.4136], ["Ga", 0.9988, 0.2456, 0.3693], ["Ga", 0.2431, 0.0033, 0.3623], ["Ga", 0.0065, 0.7507, 0.367], ["Ga", 0.2371, 0.4967, 0.3628], ["Ga", 0.502, 0.2439, 0.3649], ["Ga", 0.746, 0.005, 0.3685], ["Ga", 0.5118, 0.7517, 0.3636], ["Ga", 0.7439, 0.499, 0.3653], ["As", 0.125, 0.125, 0.3188], ["Sb", 0.375, 0.375, 0.3188], ["As", 0.125, 0.625, 0.3188], ["Sb", 0.375, 0.875, 0.3188], ["As", 0.625, 0.125, 0.3188], ["Sb", 0.875, 0.375, 0.3188], ["As", 0.625, 0.625, 0.3188], ["Sb", 0.875, 0.875, 0.3188], ["Ga", 0.0087, 0.0, 0.2732], ["Ga", 0.2413, 0.25, 0.2732], ["Ga", 0.0087, 0.5, 0.2732], ["Ga", 0.2413, 0.75, 0.2732], ["Ga", 0.5087, 0.0, 0.2732], ["Ga", 0.7413, 0.25, 0.2732], ["Ga", 0.5087, 0.5, 0.2732], ["Ga", 0.7413, 0.75, 0.2732], ["As", 0.125, 0.375, 0.2277], ["Sb", 0.375, 0.125, 0.2277], ["As", 0.125, 0.875, 0.2277], ["Sb", 0.375, 0.625, 0.2277], ["As", 0.625, 0.375, 0.2277], ["Sb", 0.875, 0.125, 0.2277], ["As", 0.625, 0.875, 0.2277], ["Sb", 0.875, 0.625, 0.2277], ["Ga", 0.0087, 0.25, 0.1822], ["Ga", 0.2413, 0.0, 0.1822], ["Ga", 0.0087, 0.75, 0.1822], ["Ga", 0.2413, 0.5, 0.1822], ["Ga", 0.5087, 0.25, 0.1822], ["Ga", 0.7413, 0.0, 0.1822], ["Ga", 0.5087, 0.75, 0.1822], ["Ga", 0.7413, 0.5, 0.1822], ["As", 0.125, 0.125, 0.1366], ["Sb", 0.375, 0.375, 0.1366], ["As", 0.125, 0.625, 0.1366], ["Sb", 0.375, 0.875, 0.1366], ["As", 0.625, 0.125, 0.1366], ["Sb", 0.875, 0.375, 0.1366], ["As", 0.625, 0.625, 0.1366], ["Sb", 0.875, 0.875, 0.1366], ["Ga", 0.0055, 0.0026, 0.0915], ["Ga", 0.2509, 0.2418, 0.0903], ["Ga", 0.0129, 0.4984, 0.0891], ["Ga", 0.2392, 0.7499, 0.0887], ["Ga", 0.5127, 0.9993, 0.0901], ["Ga", 0.7373, 0.2547, 0.0894], ["Ga", 0.5061, 0.5053, 0.0909], ["Ga", 0.7521, 0.7402, 0.091], ["As", 0.1375, 0.3706, 0.0457], ["Sb", 0.3938, 0.13, 0.04], ["As", 0.1215, 0.8844, 0.0441], ["Sb", 0.3711, 0.6209, 0.0414], ["As", 0.6355, 0.4014, 0.0446], ["Sb", 0.8631, 0.1154, 0.0446], ["As", 0.638, 0.8701, 0.0491], ["Sb", 0.882, 0.6226, 0.0383], ["Ga", 0.0153, 0.2378, 0.009], ["Ga", 0.2236, 0.0309, 0.0028], ["Ga", 0.9932, 0.7766, 0.9956], ["Ga", 0.2869, 0.4506, 0.9972], ["Ga", 0.5199, 0.2878, 0.9991], ["Ga", 0.7687, 0.9545, 0.9972], ["Ga", 0.5252, 0.7475, 0.0055], ["Ga", 0.7149, 0.5548, 0.9881], ["Y", 0.2665, 0.8111, 0.6893], ["Y", 0.2752, 0.8851, 0.5456], ["Si", 0.0858, 0.4861, 0.7033], ["O", 0.0121, 0.4037, 0.8078], ["Y", 0.0047, 0.967, 0.6582], ["Y", 0.6153, 0.3423, 0.7309], ["O", 0.5601, 0.3783, 0.6357], ["O", 0.0796, 0.152, 0.6541], ["O", 0.5672, 0.1093, 0.4826], ["O", 0.5888, 0.874, 0.5054], ["O", 0.1346, 0.371, 0.676], ["Y", 0.5896, 0.1082, 0.9168], ["Y", 0.9525, 0.8739, 0.5447], ["O", 0.2574, 0.1742, 0.7175], ["Si", 0.3769, 0.2918, 0.8045], ["Y", 0.729, 0.1134, 0.6933], ["O", 0.6881, 0.5925, 0.5482], ["O", 0.1314, 0.3009, 0.5988], ["O", 0.8486, 0.4806, 0.8556], ["O", 0.9413, 0.2749, 0.9595], ["Y", 0.9669, 0.4106, 0.5658], ["O", 0.1241, 0.1402, 0.9819], ["O", 0.6547, 0.1239, 0.7561], ["Si", 0.6732, 0.9171, 0.8323], ["O", 0.6708, 0.8231, 0.8691], ["Si", 0.3709, 0.8845, 0.9389], ["O", 0.4698, 0.8234, 0.7415], ["O", 0.7836, 0.9883, 0.5377], ["O", 0.4277, 0.1931, 0.9097], ["O", 0.0747, 0.9677, 0.5104], ["O", 0.8002, 0.7615, 0.5069], ["O", 0.7124, 0.2122, 0.8826], ["O", 0.2437, 0.3245, 0.7963], ["Y", 0.6173, 0.4273, 0.5676], ["O", 0.6823, 0.8027, 0.5725], ["Si", 0.4927, 0.263, 0.6453], ["Y", 0.0853, 0.2278, 0.8172], ["Si", 0.8641, 0.4055, 0.6773], ["O", 0.2579, 0.9655, 0.9493], ["Y", 0.274, 0.4343, 0.6086], ["O", 0.6186, 0.6664, 0.9718], ["O", 0.9441, 0.3425, 0.642], ["O", 0.6595, 0.6952, 0.6748], ["Y", 0.4432, 0.1439, 0.536], ["O", 0.1232, 0.8291, 0.6478], ["Si", 0.6678, 0.9175, 0.5425], ["Y", 0.5035, 0.8345, 0.6336], ["Y", 0.7793, 0.3211, 0.9312], ["O", 0.4273, 0.364, 0.843], ["Y", 0.0331, 0.687, 0.6224], ["O", 0.3839, 0.9904, 0.5048], ["O", 0.3124, 0.7733, 0.9154], ["O", 0.4833, 0.4752, 0.5062], ["Y", 0.7355, 0.1887, 0.8178], ["O", 0.1582, 0.9821, 0.7016], ["O", 0.8119, 0.5247, 0.6604], ["O", 0.878, 0.0175, 0.7087], ["O", 0.876, 0.8596, 0.971], ["O", 0.558, 0.5763, 0.8705], ["Y", 0.4934, 0.6801, 0.5358], ["O", 0.4031, 0.3646, 0.973], ["Si", 0.3925, 0.7609, 0.7757], ["Si", 0.9911, 0.7437, 0.8322], ["O", 0.796, 0.9838, 0.8338], ["Si", 0.2098, 0.0609, 0.7382], ["O", 0.8838, 0.7454, 0.661], ["Y", 0.3404, 0.3488, 0.9061], ["Y", 0.1758, 0.616, 0.912], ["O", 0.2301, 0.4702, 0.9443], ["O", 0.7908, 0.3705, 0.5773], ["O", 0.5876, 0.0028, 0.5724], ["O", 0.9996, 0.8536, 0.801], ["Si", 0.616, 0.0685, 0.6156], ["O", 0.3438, 0.2885, 0.4948], ["O", 0.5817, 0.0238, 0.8376], ["O", 0.9954, 0.9996, 0.5913], ["Y", 0.7925, 0.1916, 0.5568], ["O", 0.6986, 0.3658, 0.7908], ["Si", 0.972, 0.4229, 0.8568], ["O", 0.3545, 0.2661, 0.6482], ["O", 0.5449, 0.2119, 0.6877], ["O", 0.4393, 0.8555, 0.9792], ["O", 0.9542, 0.4432, 0.715], ["Y", 0.1904, 0.8865, 0.8037], ["Y", 0.507, 0.5606, 0.6604], ["Y", 0.0563, 0.1767, 0.92], ["O", 0.6496, 0.8704, 0.786], ["O", 0.4932, 0.5719, 0.592], ["O", 0.1096, 0.5337, 0.5922], ["O", 0.5772, 0.5196, 0.7304], ["O", 0.3055, 0.7327, 0.505], ["O", 0.9602, 0.2367, 0.5443], ["Y", 0.1247, 0.8852, 0.909], ["O", 0.3657, 0.9425, 0.6565], ["Y", 0.3006, 0.3556, 0.7162], ["Si", 0.3792, 0.3963, 0.5234], ["O", 0.4071, 0.7138, 0.666], ["O", 0.4006, 0.1568, 0.8084], ["Y", 0.3457, 0.0799, 0.8686], ["O", 0.714, 0.9969, 0.9456], ["Si", 0.7672, 0.7003, 0.5513], ["O", 0.9714, 0.2947, 0.8746], ["O", 0.4627, 0.6512, 0.7928], ["O", 0.9117, 0.1691, 0.7994], ["Y", 0.7334, 0.6244, 0.8779], ["Y", 0.153, 0.6141, 0.5294], ["O", 0.1171, 0.7514, 0.8548], ["Si", 0.7944, 0.6586, 0.6802], ["O", 0.2797, 0.4785, 0.5388], ["O", 0.9897, 0.0086, 0.9064], ["O", 0.1244, 0.64, 0.4627], ["O", 0.9927, 0.6308, 0.8034], ["O", 0.2926, 0.5845, 0.8574], ["O", 0.7786, 0.313, 0.6962], ["O", 0.0915, 0.5991, 0.6785], ["O", 0.4455, 0.9526, 0.9052], ["O", 0.112, 0.0682, 0.7749], ["O", 0.6134, 0.9879, 0.6555], ["Y", 0.2743, 0.0919, 0.645], ["Y", 0.8483, 0.5146, 0.7819], ["O", 0.197, 0.9808, 0.858], ["O", 0.3821, 0.8408, 0.8177], ["Y", 0.8332, 0.9116, 0.9047], ["O", 0.1414, 0.1562, 0.4799], ["O", 0.8058, 0.6406, 0.7304], ["O", 0.4442, 0.345, 0.7642], ["O", 0.7052, 0.6076, 0.8064], ["O", 0.424, 0.3334, 0.5651], ["O", 0.0126, 0.4927, 0.5095], ["O", 0.3089, 0.9851, 0.7593], ["O", 0.347, 0.4765, 0.6696], ["O", 0.262, 0.7389, 0.7611], ["O", 0.2043, 0.222, 0.8784], ["O", 0.8942, 0.7501, 0.8675], ["O", 0.4198, 0.8114, 0.5754], ["O", 0.1104, 0.773, 0.5606], ["O", 0.7336, 0.1361, 0.6197], ["O", 0.076, 0.7393, 0.9485], ["Y", 0.6315, 0.6994, 0.7498], ["Si", 0.0706, 0.283, 0.6432], ["Y", 0.1007, 0.1246, 0.55], ["O", 0.7548, 0.5029, 0.9359], ["Y", 0.1638, 0.5361, 0.8095], ["Y", 0.5027, 0.006, 0.7735], ["O", 0.2721, 0.0739, 0.5763], ["O", 0.6476, 0.2711, 0.5237], ["O", 0.6304, 0.2436, 0.9616], ["O", 0.5117, 0.1608, 0.6102], ["Y", 0.9161, 0.0034, 0.7749], ["O", 0.8869, 0.6982, 0.5748], ["Y", 0.5526, 0.4887, 0.811], ["O", 0.5919, 0.6484, 0.4727], ["O", 0.1686, 0.4802, 0.7426], ["O", 0.0743, 0.5019, 0.8732], ["Y", 0.4307, 0.7054, 0.8653]]}, "definitions": "The barrier for holes is the channel's valence edge less the insulator's, and that for electrons is the insulator's conduction edge less the channel's. By our own rule, the glass's valence edge passes over one filled level for every 20 anions, which in oxides usually puts it 0.2 to 0.7 eV under the highest, and with nitrogen can put it further. Its conduction edge passes over up to as many empty levels that are spread over fewer than ten atoms.", "run_times": ["r²SCAN and HSE06 on the channel's crystal in our DFT code (8 atoms): 91 s on 16 vCPUs (AMD EPYC).", "melt, quench and vibrations of the glass with PET-MAD, 6 runs (106 atoms): 1,943 to 2,225 s each on 4 vCPUs (AMD EPYC).", "r²SCAN relaxation of the glass in our DFT code, 6 runs (106 atoms): 108 to 1,017 s each on 16 vCPUs (AMD EPYC, Intel Xeon).", "levels of the glass in our DFT code, once with HSE06 and twice with dielectric-dependent PBE0, 6 runs (106 atoms): 289 to 596 s each on 16 vCPUs (AMD EPYC, Intel Xeon).", "melt and quench of the insulator on the channel with PET-MAD, 10 runs (243 atoms): 502 to 1,318 s each on 16 vCPUs (AMD EPYC, Intel Xeon).", "r²SCAN relaxation of the stack in our DFT code, 10 runs (243 atoms): 240 to 669 s each on 16 vCPUs (AMD EPYC, Intel Xeon)."]}